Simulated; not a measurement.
{"material": "amorphous SiO₂/largely crystalline HfO₂ with an oxide layer of 50% Ba and 50% Ca", "family": "dipole layers between amorphous silica and largely crystalline hafnia", "design": {"dopant": "Ca", "codopant": "Ba", "share": 50}, "added_cations_1e14_per_cm2": {"Ba": 3.63, "Ca": 3.63}, "method": "Learned potentials made this structure. NEP89 quenched the two films, and PET-MAD relaxed them, and then, with every mass set to 25 u, melted the middle of the stack at 5000 K, held it at 3200 K for 4.5 ps, cooled it to 1400 K in 9 ps and then to 100 K, and relaxed it. r²SCAN at 500 eV (PAW, Γ point, dipole correction) then relaxed it for up to 12 steps, towards 0.12 eV/Å. Atoms tagged 0 stayed where the potentials put them, and those tagged 2 moved as one body. The undoped stacks' and crystalline oxides' values were calculated beforehand in the DFT code, with the same PAW files. A threshold shift is the vacuum step of a blank, which is the same stack with a layer of HfO₂, less this stack's.", "check_against_measurements": "This method missed its check: for six elements, differences between mean shifts were 0.32 V off, where 0.25 was allowed and predicting no change gives 0.44. That supports a large change's direction, and not its size. The other quantities are unchecked. No measured shift was compared for Ba. No measured shift was compared for Ca.", "limits": "There is no silicon channel, gate metal or fixed charge, and the layer was put at the interface by hand. The potentials have no explicit long-range electrostatics. PET-MAD's energies favour large dipoles more than r²SCAN's do, so it probably exaggerates differences between layers. The slab's free faces can set its gap. The melt's height is fixed by an assumed volume for each oxide, which the added thickness mostly repeats.", "note": "This is one small glass. Its step scatters from glass to glass by 0.6 to 1.2 V, depending on the layer, so only the mean of many is a prediction. A state's shares are as the DFT code divides it among the atoms, and another division would give other shares.", "zero_of_the_shifts": "The blank only adds HfO₂ to HfO₂, which should shift nothing, yet its vacuum step lies 0.26 ± 0.05 V from that of the stack with no layer, for an unknown cause. So the zero of these shifts is unsure by about that much, and those from the blank were mostly more negative than the measured ones.", "threshold_shift_of_all_cells_V": {"mean": -1.093, "standard_error": 0.077, "cells": 128, "mean_from_the_stack_with_no_layer": -0.828}, "r2SCAN": {"vacuum_step_hafnia_less_silica_eV": -0.664, "slab_gap_eV": 4.142, "highest_filled_state_shares": {"O": 0.93, "Si": 0.0, "Hf": 0.03, "Ca": 0.02, "Ba": 0.01}, "lowest_empty_state_shares": {"O": 0.57, "Si": 0.04, "Hf": 0.1, "Ca": 0.17, "Ba": 0.12}, "threshold_shift_V": -0.764, "largest_force_left_eV_per_angstrom": 0.084, "dopants": {"Ba": {"effective_coordination_number": 5.22, "oxygen_bond_angstrom": 2.692, "share_of_its_oxygens_on_Si": 0.35, "share_of_its_oxygens_on_Hf": 0.65}, "Ca": {"effective_coordination_number": 4.89, "oxygen_bond_angstrom": 2.32, "share_of_its_oxygens_on_Si": 0.35, "share_of_its_oxygens_on_Hf": 0.65}}, "Si_O_Si_bridges": 45, "oxygens_on_one_Si": 6, "O_O_bonds": 0}, "structure_from_the_learned_potentials": {"cell_angstrom": [10.5, 10.5, 29.0], "elements": "O Si Si Si O O O Si O O O Si Si O Si O Si Si Si O Si O O Si O O O Si Si O O O O O Si O O Si O O Si O O O O Si O O Si O O O O Si O Si O O O Si Si O O Si O O O O O O O O O O O O O O O Hf O O O Hf O O O Hf O O Hf O Hf O O O O Hf O O O Hf O O Hf O O Hf Hf Hf O O O Hf O Hf O O O O O Hf Hf Hf Hf O O O Hf Hf O O Hf O O O Hf Hf Hf O Hf O O O O Ca Ba Ba O Ba O O Ba O O O O Ca Ca Ca", "tags": "0011110000011011100100011010011000111010011111001101010011111000110111101221211111121212122121112112222112212112212122121212211112221222112122211111111111111111", "positions_angstrom": [[3.377, 3.662, 5.829], [4.443, 4.417, 6.813], [7.219, 6.645, 8.972], [1.826, 0.919, 11.148], [5.27, 6.569, 14.846], [1.194, 10.202, 12.049], [4.053, 10.207, 8.278], [3.452, 9.07, 7.275], [10.32, 10.194, 5.643], [0.429, 7.787, 6.926], [9.6, 4.135, 7.141], [5.841, 7.345, 13.56], [4.475, 10.265, 9.841], [0.727, 4.237, 5.185], [5.224, 3.399, 12.137], [3.299, 0.573, 10.614], [1.016, 8.571, 12.252], [1.226, 7.245, 8.274], [0.24, 4.218, 8.259], [2.258, 7.806, 11.515], [5.361, 7.169, 6.757], [0.87, 9.965, 8.098], [9.397, 2.346, 5.152], [9.582, 8.547, 10.048], [0.824, 1.28, 9.919], [4.699, 8.564, 6.371], [7.767, 2.456, 10.537], [9.644, 3.925, 5.554], [10.428, 0.563, 8.773], [0.92, 8.182, 13.788], [9.348, 10.11, 9.578], [4.219, 6.012, 6.69], [7.773, 5.666, 7.785], [6.551, 6.678, 5.765], [2.285, 3.67, 12.224], [5.01, 3.734, 10.584], [10.038, 3.728, 9.658], [0.819, 9.331, 6.598], [1.395, 4.507, 13.224], [2.749, 7.837, 8.113], [1.814, 3.294, 6.032], [8.316, 7.712, 9.511], [1.949, 2.079, 12.246], [6.204, 8.811, 14.084], [6.36, 4.416, 12.632], [3.803, 7.455, 11.087], [6.019, 4.172, 6.42], [0.948, 5.666, 8.371], [6.85, 1.226, 11.173], [5.913, 0.491, 10.038], [9.992, 1.498, 7.519], [9.949, 8.416, 11.653], [1.41, 1.772, 5.622], [3.818, 4.53, 9.85], [2.364, 9.515, 6.147], [7.235, 5.285, 6.275], [7.264, 6.737, 12.849], [2.446, 4.065, 10.626], [0.45, 7.882, 9.519], [9.138, 3.309, 10.997], [7.262, 5.484, 11.812], [4.112, 3.984, 8.338], [5.928, 7.349, 8.285], [10.37, 1.303, 5.938], [6.751, 5.87, 10.319], [9.804, 2.489, 12.175], [1.483, 3.366, 7.63], [5.71, 1.865, 12.227], [4.482, 8.75, 10.404], [8.736, 4.817, 11.642], [3.836, 6.147, 10.105], [8.346, 4.826, 5.159], [0.031, 1.763, 18.024], [3.421, 5.351, 22.031], [10.42, 0.1, 22.028], [8.654, 1.764, 20.123], [6.92, 7.878, 21.84], [7.439, 4.365, 19.059], [3.384, 4.593, 18.288], [3.641, 7.979, 19.604], [5.239, 6.71, 20.218], [5.195, 9.25, 19.849], [0.36, 9.556, 18.602], [10.421, 3.877, 23.416], [1.66, 3.994, 19.934], [8.669, 2.583, 23.788], [10.131, 4.377, 18.676], [1.67, 1.214, 22.31], [5.152, 1.408, 20.148], [5.17, 7.836, 23.796], [3.421, 3.876, 23.413], [5.713, 2.604, 14.992], [5.172, 1.213, 22.31], [3.141, 9.555, 18.423], [1.718, 6.989, 19.91], [3.822, 3.705, 12.878], [3.419, 2.625, 21.827], [7.108, 2.956, 16.227], [6.692, 1.752, 17.902], [1.674, 5.024, 23.847], [3.42, 0.098, 22.024], [8.67, 6.469, 22.327], [1.67, 2.583, 23.781], [6.968, 6.836, 18.057], [1.412, 5.385, 18.346], [8.671, 10.28, 23.844], [10.421, 5.353, 22.035], [6.977, 8.187, 19.674], [10.42, 9.133, 23.423], [1.688, 0.484, 18.105], [4.135, 7.074, 17.87], [5.17, 2.582, 23.782], [10.413, 2.628, 21.829], [8.614, 5.559, 18.008], [5.171, 5.022, 23.846], [10.248, 8.018, 19.695], [10.412, 7.88, 21.841], [8.668, 7.837, 23.802], [8.647, 9.236, 19.955], [6.919, 2.626, 21.828], [4.899, 10.122, 16.333], [8.67, 1.216, 22.313], [6.776, 2.66, 19.763], [5.173, 6.465, 22.324], [6.922, 3.875, 23.415], [6.865, 9.508, 18.044], [1.553, 0.431, 16.16], [1.658, 1.441, 20.14], [5.082, 0.161, 18.231], [3.421, 9.132, 23.419], [6.922, 5.352, 22.032], [1.672, 10.278, 23.841], [0.022, 2.738, 19.76], [5.169, 10.278, 23.842], [1.668, 7.837, 23.794], [8.672, 5.024, 23.848], [5.31, 5.398, 18.539], [3.406, 2.941, 19.679], [6.921, 9.131, 23.422], [1.34, 5.036, 16.423], [1.671, 6.466, 22.324], [6.921, 0.098, 22.028], [3.418, 7.876, 21.839], [8.659, 6.675, 20.137], [8.594, 4.533, 16.242], [6.037, 8.127, 16.372], [10.091, 5.942, 14.152], [3.858, 4.464, 15.442], [3.468, 1.686, 18.111], [0.266, 2.694, 15.637], [4.676, 7.167, 12.406], [8.354, 1.536, 15.281], [2.756, 8.776, 15.704], [7.62, 0.255, 12.166], [5.888, 4.47, 16.922], [10.265, 6.848, 17.992], [5.143, 3.939, 19.976], [6.226, 0.541, 14.288], [8.751, 0.238, 18.261], [9.469, 0.59, 13.154]]}, "structure_after_r2SCAN": {"cell_angstrom": [10.5, 10.5, 29.0], "elements": "O Si Si Si O O O Si O O O Si Si O Si O Si Si Si O Si O O Si O O O Si Si O O O O O Si O O Si O O Si O O O O Si O O Si O O O O Si O Si O O O Si Si O O Si O O O O O O O O O O O O O O O Hf O O O Hf O O O Hf O O Hf O Hf O O O O Hf O O O Hf O O Hf O O Hf Hf Hf O O O Hf O Hf O O O O O Hf Hf Hf Hf O O O Hf Hf O O Hf O O O Hf Hf Hf O Hf O O O O Ca Ba Ba O Ba O O Ba O O O O Ca Ca Ca", "tags": "0011110000011011100100011010011000111010011111001101010011111000110111101221211111121212122121112112222112212112212122121212211112221222112122211111111111111111", "positions_angstrom": [[3.377, 3.662, 5.829], [4.443, 4.417, 6.813], [7.228, 6.652, 8.963], [1.869, 0.927, 11.1], [5.396, 6.635, 14.751], [1.23, 10.191, 11.952], [4.053, 10.207, 8.278], [3.452, 9.07, 7.275], [10.32, 10.194, 5.643], [0.429, 7.787, 6.926], [9.6, 4.135, 7.141], [5.931, 7.37, 13.437], [4.515, 10.27, 9.824], [0.727, 4.237, 5.185], [5.293, 3.369, 12.098], [3.363, 0.602, 10.607], [1.067, 8.578, 12.211], [1.226, 7.245, 8.274], [0.24, 4.218, 8.259], [2.297, 7.787, 11.486], [5.361, 7.169, 6.757], [0.87, 9.965, 8.098], [9.397, 2.346, 5.152], [9.589, 8.545, 10.058], [0.87, 1.292, 9.873], [4.699, 8.564, 6.371], [7.827, 2.44, 10.468], [9.644, 3.925, 5.554], [10.428, 0.563, 8.773], [1.002, 8.242, 13.758], [9.365, 10.112, 9.592], [4.219, 6.012, 6.69], [7.773, 5.666, 7.785], [6.551, 6.678, 5.765], [2.343, 3.648, 12.183], [5.055, 3.735, 10.553], [10.073, 3.711, 9.646], [0.819, 9.331, 6.598], [1.46, 4.506, 13.158], [2.749, 7.837, 8.113], [1.814, 3.294, 6.032], [8.325, 7.722, 9.5], [1.975, 2.064, 12.226], [6.28, 8.86, 13.871], [6.406, 4.415, 12.582], [3.836, 7.444, 11.039], [6.019, 4.172, 6.42], [0.948, 5.666, 8.371], [6.926, 1.198, 11.095], [5.972, 0.462, 9.972], [9.992, 1.498, 7.519], [9.984, 8.386, 11.655], [1.41, 1.772, 5.622], [3.853, 4.527, 9.842], [2.364, 9.515, 6.147], [7.235, 5.285, 6.275], [7.352, 6.74, 12.764], [2.483, 4.045, 10.595], [0.454, 7.886, 9.515], [9.178, 3.287, 10.972], [7.316, 5.468, 11.763], [4.112, 3.984, 8.338], [5.928, 7.349, 8.285], [10.37, 1.303, 5.938], [6.773, 5.847, 10.285], [9.852, 2.483, 12.149], [1.483, 3.366, 7.63], [5.784, 1.839, 12.135], [4.505, 8.757, 10.383], [8.779, 4.797, 11.593], [3.855, 6.144, 10.054], [8.346, 4.826, 5.159], [0.39, 1.917, 17.718], [3.78, 5.499, 21.74], [10.779, 0.248, 21.737], [9.005, 1.894, 19.821], [7.279, 8.026, 21.55], [7.764, 4.512, 18.792], [3.73, 4.763, 18.065], [3.991, 8.131, 19.352], [5.602, 6.864, 19.939], [5.557, 9.398, 19.586], [0.716, 9.678, 18.249], [10.78, 4.025, 23.126], [2.006, 4.107, 19.671], [9.028, 2.732, 23.497], [10.439, 4.529, 18.495], [2.03, 1.362, 22.019], [5.494, 1.554, 19.858], [5.529, 7.984, 23.505], [3.78, 4.024, 23.122], [5.996, 2.695, 14.769], [5.532, 1.361, 22.02], [3.466, 9.718, 18.218], [2.066, 7.132, 19.642], [3.878, 3.632, 12.828], [3.778, 2.773, 21.536], [7.408, 3.065, 15.974], [7.012, 1.875, 17.635], [2.034, 5.172, 23.556], [3.78, 0.246, 21.734], [9.03, 6.617, 22.037], [2.029, 2.731, 23.49], [7.316, 6.97, 17.775], [1.738, 5.503, 18.132], [9.03, 10.428, 23.553], [10.781, 5.501, 21.744], [7.338, 8.34, 19.388], [10.779, 9.281, 23.132], [2.034, 0.64, 17.798], [4.474, 7.24, 17.617], [5.53, 2.73, 23.492], [10.772, 2.777, 21.538], [8.96, 5.695, 17.763], [5.53, 5.17, 23.555], [10.608, 8.175, 19.395], [10.771, 8.028, 21.551], [9.027, 7.985, 23.512], [9.01, 9.393, 19.628], [7.278, 2.774, 21.537], [5.148, 10.232, 16.099], [9.029, 1.364, 22.022], [7.129, 2.798, 19.486], [5.532, 6.613, 22.033], [7.281, 4.024, 23.125], [7.187, 9.643, 17.748], [1.913, 0.539, 15.859], [2.016, 1.565, 19.846], [5.406, 0.299, 17.988], [3.78, 9.28, 23.129], [7.282, 5.5, 21.742], [2.031, 10.427, 23.55], [0.369, 2.849, 19.478], [5.529, 10.426, 23.551], [2.027, 7.985, 23.504], [9.032, 5.172, 23.557], [5.663, 5.532, 18.294], [3.76, 3.079, 19.406], [7.28, 9.279, 23.131], [1.634, 5.093, 16.23], [2.03, 6.614, 22.034], [7.281, 0.246, 21.737], [3.778, 8.024, 21.548], [9.015, 6.836, 19.832], [8.901, 4.645, 15.993], [6.258, 8.226, 16.179], [10.177, 6.013, 14.039], [4.09, 4.471, 15.346], [3.816, 1.85, 17.808], [0.595, 2.759, 15.285], [4.744, 7.125, 12.323], [8.639, 1.568, 15.131], [2.975, 8.767, 15.542], [7.715, 0.235, 12.072], [6.202, 4.569, 16.684], [10.619, 6.982, 17.705], [5.497, 4.073, 19.713], [6.296, 0.576, 14.184], [9.089, 0.377, 17.904], [9.533, 0.58, 13.135]]}, "run_times": ["melt and quench of 2 cells with the learned potential PET-MAD, 64 runs (160 atoms): 1,966 to 6,242 s each on 4 vCPUs (AMD EPYC, Intel Xeon).", "r²SCAN relaxation, 128 runs (160 atoms): 118 to 1,112 s each on 16 vCPUs (AMD EPYC, Intel Xeon).", "HSE06 single point, 4 runs (160 atoms): 519 to 1,405 s each on 16 vCPUs (AMD EPYC, Intel Xeon)."]}